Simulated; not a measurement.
{"formula": "ZrO2", "space_group": "Fm-3m", "property": "relaxed structure and ground state", "method": {"name": "revPBE+D3", "program": "dft", "in_general": "The crystal is relaxed with density functional theory in a plane-wave PAW code, using revPBE+D3, with spin. That is revPBE, a GGA functional, with the D3(BJ) correction for dispersion forces. DFT starts from a learned potential's guess (PET-MAD or PET-OMat) where that lies near the starting structure, and from the starting structure too where the guess goes far. A few collinear magnetic orders are tried wherever a moment survives, and the relaxation keeps the starting symmetry unless such an order lowers it. All this is at 0 K, for perfectly ordered crystals, without zero-point energy, spin–orbit coupling or a Hubbard U.", "caveats": ["Pure ZrO₂ is cubic only when very hot. Cubic crystals measured at room temperature usually hold Y or Ca, with O vacancies. This is the pure oxide."]}, "values": {"volume_Å3_per_atom": 10.96, "density_g_per_cm3": 6.23, "formation_energy_eV_per_atom": -3.33, "band_gap_eV": 3.4, "least_direct_gap_eV": 3.87, "magnetic_order": "none"}, "structure": {"cell": {"a": 5.085}, "sites": [["Zr", "4a", 0, 0, 0], ["O", "8c", 0.25, 0.25, 0.25]], "relaxed_in": "revPBE+D3", "starting_structure": "a measured one from the Crystallography Open Database", "before_relaxation": {"space_group": "Fm-3m", "cell": {"a": 5.09}, "sites": [["Zr", "4a", 0, 0, 0], ["O", "8c", 0.25, 0.25, 0.25]]}}, "measured": ["Measured at an unlisted temperature: a = 5.090 Å (Katz, Journal of the American Ceramic Society 54, 531, 1971; COD 1521753). The relaxed volume is 0.3% smaller."], "notes_on_the_results": {"notes": ["Relaxed ZrO₂: space group Fm-3m, 3 atoms in the primitive cell, 10.96 Å³ per atom, 6.23 g/cm³", "Neighbours: Zr has 8 O at 2.20 Å [ZrO₈ cube]. O has 4 Zr at 2.20 Å. The shortest Zr–Zr distance is 3.60 Å.", "Formation energy: −3.330 eV per atom, from hcp Zr (space group P6_3/mmc) and O₂ molecules.", "Magnetism: no moments survive from a start with parallel spins.", "Band gap (revPBE+D3): 3.40 eV, indirect, from X to Γ. The least direct gap is 3.87 eV, at X."]}, "run_times": {"this_calculation": ["revPBE+D3 single point, 2 runs (3 atoms): 2 s (7×7×7 k-mesh, spin-polarised) and 2 s (11×11×11 k-mesh) on 4 vCPUs (Intel Xeon).", "revPBE+D3 relaxation (3 atoms, 7×7×7 k-mesh, 4 steps): 3 s on 4 vCPUs (Intel Xeon).", "revPBE+D3 single point with band energies, 2 runs (3 atoms, 7×7×7 k-mesh): 2 s (bands at 5 k-points) and 3 s (bands at 73 k-points) on 4 vCPUs (Intel Xeon).", "s-dftd3, D3 dispersion energies at several volumes (3 atoms): 2 s on 4 vCPUs (AMD EPYC).", "Together these used 56 vCPU-seconds."]}}